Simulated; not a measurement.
{"formula": "Ni3Zn", "space_group": "Cmmm", "property": "orbital make-up of the electronic states", "method": {"name": "r²SCAN, with Löwdin's projections of the states", "program": "our DFT code", "known_error": "In our tests on 61 crystals, our DFT code and VASP agreed within 0.05 eV on a centre and 1 point on a share nine times in ten, but another choice of orbitals often changes a share by 10 to 60% of itself, and typically moves a centre by 0.1 eV, or by 0.3 for an early metal's d and 0.7 for a metal's p."}, "notes": ["Our DFT code projects the states on free atoms' orbitals, made orthogonal by Löwdin's method, and our own script averages over energy, so counts and shares are approximate.", "A shell's centre is the mean energy of the middle 80% of its filled states, over all its element's atoms, and its marks are the means around their 10% and 90% points. Its count includes its share of the bonds, so a formally empty shell has one too.", "In our tests against measurement (in arXiv:1505.05245 and arXiv:2007.11150), r²SCAN put the d states of Zn and Cd 1.6 to 3.2 eV too high.", "Energies are from the Fermi level, and states are counted down to −12 eV, or −17 for Zn 3d. A shell may have gaps between its marks, so its centre is a mean and needn't be a level. Weight in a distant band can pull a mark far out, and the centre too.", "Densities of states are of both spins, and are converged to about 5%, except beside narrow peaks and in dips. Those at the Fermi level are averaged over about 0.1 eV, so beside a steep edge they take in its tail.", "The rest of the states lies in shells that aren't named, such as most elements' outer s, or in no orbital, as between the atoms. Most metals' empty p shells aren't projected on, so their neighbours' counts and shares take in part of that weight.", "The remaining notes are on the crystal's structure and ground state.", "r²SCAN can give a metal moments that are too large, or that the real one lacks, and can choose the wrong order."], "values": {"filled_shells": {"Ni 3d": {"electrons_per_atom": 8.9, "centre_eV": -1.97, "lower_mark_eV": -3.8, "upper_mark_eV": -0.6}, "Zn 3d": {"electrons_per_atom": 10.0, "centre_eV": -7.46, "lower_mark_eV": -7.9, "upper_mark_eV": -6.7}}, "states_at_the_fermi_level_per_eV_per_atom": 0.76, "mean_states_per_eV_per_atom_in_ranges_from_the_fermi_level": {"−1.5 to 0 eV": 1.87, "−0.3 to 0 eV": 0.8, "0 to 0.3 eV": 0.81, "0 to 1.5 eV": 0.48}, "shares_at_the_fermi_level_percent": {"Ni 3d": 86, "the rest": 14}, "states_at_the_fermi_level_per_eV_per_atom_of_its_element": {"Ni 3d": 0.87, "Zn 3d": 0.012}}, "structure": {"cell": {"a": 5.068, "b": 6.868, "c": 2.528}, "sites": [["Ni", "2a", 0, 0, 0], ["Ni", "4f", 0.25, 0.25, 0.5], ["Zn", "2b", 0.5, 0, 0]], "relaxed_in": "r²SCAN", "starting_structure": "a calculated one from the Alexandria database"}, "ground_state": {"method": "r²SCAN", "program": "our DFT code", "energy_above_hull_meV_per_atom": 29, "magnetic_order": "ferromagnetic"}, "notes_on_the_results": {"notes": ["Within 1.5 eV of the Fermi level the density of states, per eV and atom and averaged over about 0.1 eV, is highest (2.92) at −1.20 eV. Within 1.5 eV of the Fermi level it is lowest (0.32) at +1.25 eV.", "The remaining notes are on the crystal's structure and ground state.", "Another structure of this formula, one from the Materials Project in space group I4/mmm, lies 9 meV per atom below the crystal."]}, "run_times": {"this_property": ["Our DFT code, r²SCAN single point with density of states (4 atoms, 1,134 k-points, 6,656-point k-mesh for the density of states, spin-polarised): 29 s on 16 vCPUs (AMD EPYC)."]}}